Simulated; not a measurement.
{"material": "amorphous Ta₇₅Ba₁₃Ge₁₂ oxide", "family": "optical oxide films and glasses", "design": {"base": "Ta", "second": "Ba", "second_percent": 13, "third": "Ge", "third_percent": 12, "fourth": null, "fourth_percent": 0}, "nominal_atomic_percent": {"Ba": 4.01, "Ge": 3.7, "O": 69.18, "Ta": 23.11}, "method": "One cell of this glass, which learned potentials quenched from the melt and DFT then relaxed. One cell's values scatter about the glass's. Springs kept the hot anions from pairing. So fast a quench leaves more disorder than a real glass has, and the composition may really crystallise or unmix. VASP then calculated the cells in r²SCAN+rVV10 at one k-point, without spin. A learned potential proposes how the ions follow a strain or a field, and directions in which it slides are pinned. That can leave one cell's modulus a fifth too high. The moduli are Voigt's averages, an upper bound. Neighbours are counted within 1.32 times the cation's usual distance to its three nearest anions, and their means are over the cations. The mean bond length averages each kind of bond's median. The formation energy is from the elements' crystals and molecules, with no correction. The electrons' responses are plain r²SCAN's. The spectrum is of independent electrons on a finer mesh, with the empty bands raised by HSE06's shift. Tauc's line is fitted where α is 30,000 to 200,000 per cm, and no gap is given where it ends well below the cells' lowest transitions. The index is at 633 nm, from ε∞ in a finite field, with that spectrum's dispersion.", "check_against_measurements": {"summary": "Against measurements on dense films and bulk glasses of oxides and oxynitrides, this method's mean error, and its root-mean-square error in a change, were: density 1% low and 5% (45 cases); Young's modulus 18% low and 21% (29 cases); index 1% high and 3% (34 cases); dielectric constant κ 3% low and 37% (76 cases); Tauc gap 13% low and 23% (31 cases, and 1 with no value). Over amorphous materials of all sorts, they were 1% high and 2% for 50 bond lengths, and 1% high and 13% for 53 coordination numbers. No formation energy or thermal conductivity was compared.", "properties": {"density": {"bar": "met", "least_change_taken_as_resolved": "12%"}, "Young's modulus": {"bar": "missed, with an error in a change of 21% (23% among films), against a bar of 11% and 64% for predicting no change", "least_change_taken_as_resolved": "26%"}, "refractive index": {"bar": "missed, with an error in a change of 4.1% among films, against a bar of 3.5% and 19% for predicting no change", "least_change_taken_as_resolved": "7%"}, "dielectric constant κ": {"bar": "missed, with an error in a change of 37% (45% among films), against a bar of 15% and 90% for predicting no change", "least_change_taken_as_resolved": "57%"}, "Tauc gap": {"bar": "missed, with an error in a change of 23%, against a bar of 9% and 39% for predicting no change", "least_change_taken_as_resolved": "26%"}, "mean bond length": {"bar": "missed, with an error in a change of 2.7% among films, against a bar of 2% and 22% for predicting no change", "least_change_taken_as_resolved": "4%"}, "mean coordination number": {"bar": "missed, with an error in a change of 13% (15% among films), against a bar of 10% and 69% for predicting no change", "least_change_taken_as_resolved": "17%"}}}, "atoms_in_the_cell": {"Ba": 4, "Ge": 4, "O": 67, "Ta": 22}, "density_g_per_cm3": 7.367, "youngs_modulus_gpa": 80.705, "mean_coordination": 6.067, "mean_bond_length_angstrom": 2.128, "formation_energy_ev_per_atom": -2.939, "bulk_modulus_gpa": 71.689, "shear_modulus_gpa": 30.748, "failures": [], "structure_from_the_learned_potential": {"cubic_cell_side_angstrom": 11.334, "positions_angstrom": {"Ba": [[1.149, 10.227, 11.236], [2.674, 5.731, 4.444], [7.649, 11.092, 4.491], [3.211, 1.725, 3.895]], "Ge": [[10.293, 4.234, 4.301], [3.869, 0.583, 8.413], [3.252, 2.106, 10.843], [6.711, 3.965, 1.815]], "O": [[7.579, 0.819, 2.067], [8.349, 0.881, 10.055], [3.51, 10.274, 7.971], [5.819, 7.787, 1.247], [3.472, 4.819, 11.309], [10.662, 8.213, 1.01], [0.171, 4.844, 0.224], [7.609, 6.547, 9.591], [0.658, 8.573, 6.056], [8.147, 10.277, 8.195], [2.934, 10.003, 5.352], [0.127, 5.995, 7.725], [10.459, 4.647, 2.621], [0.944, 3.793, 8.893], [3.841, 1.407, 0.977], [10.016, 9.913, 4.193], [1.1, 2.492, 6.139], [2.192, 3.751, 2.616], [5.224, 0.142, 3.259], [7.719, 2.347, 5.219], [9.631, 7.968, 8.787], [4.38, 5.648, 2.584], [1.204, 8.663, 8.43], [10.009, 3.546, 6.901], [6.31, 5.029, 0.364], [8.212, 3.402, 1.019], [1.004, 0.02, 7.031], [10.662, 10.464, 9.272], [7.041, 5.349, 2.813], [1.689, 2.845, 11.284], [2.717, 10.492, 2.253], [1.256, 8.347, 3.6], [7.404, 7.815, 7.131], [5.647, 2.736, 2.322], [4.463, 2.912, 9.847], [6.563, 1.763, 11.258], [10.724, 1.768, 9.129], [4.882, 6.855, 10.321], [2.757, 0.774, 9.782], [9.575, 11.023, 0.861], [8.005, 9.087, 2.457], [6.807, 3.958, 9.617], [4.604, 5.082, 8.277], [0.932, 0.328, 4.272], [10.381, 2.47, 4.32], [7.995, 8.908, 10.822], [9.077, 6.135, 0.617], [5.629, 10.489, 0.536], [2.469, 4.555, 6.834], [6.05, 2.875, 7.464], [10.354, 2.138, 0.416], [4.506, 3.886, 5.298], [8.185, 1.981, 8.026], [4.265, 8.089, 3.549], [7.222, 5.148, 6.833], [1.355, 6.292, 1.82], [9.543, 4.207, 9.883], [8.836, 4.92, 5.021], [10.131, 7.067, 3.284], [9.842, 0.382, 6.52], [5.87, 9.011, 9.302], [9.751, 7.513, 5.969], [0.288, 4.977, 5.185], [3.358, 9.021, 11.061], [3.572, 1.774, 7.164], [5.544, 0.576, 8.87], [6.671, 7.148, 4.58]], "Ta": [[9.59, 0.302, 8.47], [9.021, 9.238, 1.004], [1.958, 4.632, 1.066], [6.685, 2.021, 9.302], [7.895, 6.557, 5.82], [11.113, 3.177, 10.294], [1.935, 9.854, 7.023], [5.721, 6.801, 2.809], [8.092, 5.167, 10.645], [5.112, 8.77, 11.056], [4.974, 5.065, 10.123], [5.618, 0.755, 1.578], [0.62, 4.145, 7.061], [2.864, 9.327, 3.586], [11.27, 1.198, 5.466], [8.067, 3.36, 6.623], [11.027, 7.735, 7.663], [10.712, 6.248, 1.606], [4.287, 3.601, 7.048], [10.814, 8.363, 4.447], [8.585, 1.436, 0.569], [7.664, 8.604, 8.882]]}}, "structure_relaxed_by_dft": {"cubic_cell_side_angstrom": 10.992, "positions_angstrom": {"Ba": [[0.783, 10.076, 10.555], [2.361, 6.107, 4.71], [7.342, 10.506, 4.852], [3.057, 2.406, 3.92]], "Ge": [[10.101, 3.947, 3.917], [3.776, 0.632, 7.969], [3.141, 2.275, 10.459], [6.458, 3.902, 2.462]], "O": [[7.176, 0.549, 2.334], [8.043, 0.594, 9.822], [3.605, 10.027, 7.328], [6.586, 7.82, 1.193], [3.373, 4.15, 10.861], [10.363, 7.867, 0.593], [0.63, 4.787, 0.177], [6.748, 6.044, 9.904], [0.426, 8.192, 5.599], [7.656, 9.947, 7.643], [2.969, 8.714, 4.934], [0.048, 5.819, 7.22], [10.125, 4.388, 2.245], [0.779, 3.457, 8.738], [3.88, 1.697, 0.937], [10.03, 10.249, 4.268], [0.963, 2.195, 6.033], [1.944, 4.269, 2.531], [4.404, 10.978, 3.276], [7.392, 2.123, 5.041], [8.865, 7.199, 8.172], [3.999, 5.739, 2.643], [1.34, 8.061, 7.885], [9.637, 3.467, 6.882], [5.984, 5.077, 1.143], [7.814, 3.385, 1.423], [1.056, 10.673, 6.463], [10.192, 9.513, 8.214], [6.612, 5.365, 3.498], [1.487, 2.229, 0.133], [2.443, 10.415, 1.425], [1.0, 8.844, 3.059], [6.75, 7.546, 6.606], [5.432, 2.585, 2.808], [4.459, 2.86, 9.288], [6.388, 1.541, 0.158], [10.511, 1.24, 9.192], [4.217, 6.499, 10.987], [2.717, 0.898, 9.332], [9.034, 10.265, 0.94], [8.709, 8.384, 2.891], [6.6, 3.687, 9.908], [4.581, 5.319, 8.217], [1.657, 0.229, 3.977], [10.268, 2.166, 3.956], [8.036, 8.637, 10.11], [8.723, 6.226, 0.98], [5.25, 10.177, 0.616], [2.418, 4.397, 6.868], [6.058, 3.0, 7.431], [9.853, 1.916, 0.645], [4.504, 4.243, 5.278], [7.998, 1.835, 7.847], [4.143, 8.301, 2.208], [6.948, 5.064, 6.402], [1.596, 6.817, 1.334], [9.286, 4.105, 10.083], [8.651, 4.577, 4.748], [10.792, 6.598, 3.233], [9.616, 0.622, 6.356], [5.531, 8.408, 9.237], [9.141, 7.385, 5.457], [0.428, 4.494, 4.936], [3.015, 8.942, 10.195], [3.701, 1.873, 6.721], [5.428, 0.471, 8.556], [6.22, 7.595, 4.122]], "Ta": [[9.317, 0.193, 8.167], [8.538, 8.379, 0.89], [2.69, 5.316, 1.27], [6.519, 1.862, 9.123], [7.455, 6.383, 5.199], [10.943, 2.984, 10.348], [2.093, 9.198, 6.547], [5.533, 6.922, 2.489], [7.845, 4.844, 10.977], [4.571, 8.514, 10.869], [5.039, 4.961, 9.949], [5.29, 0.719, 1.723], [0.502, 3.862, 6.873], [2.728, 9.76, 3.041], [0.088, 0.775, 5.026], [7.79, 3.263, 6.355], [10.481, 7.558, 7.257], [10.756, 6.048, 1.405], [4.236, 3.762, 6.979], [10.363, 8.381, 3.914], [8.248, 0.99, 0.756], [7.23, 8.273, 8.34]]}}, "run_times": ["melt and quench on the learned potential PET-MAD-S 1.6, 6 runs (97 to 104 atoms): 4,329 to 4,687 s each on 4 vCPUs (Intel Xeon).", "r²SCAN+rVV10 relaxation in VASP, 6 runs (97 to 104 atoms): 1,184 to 5,778 s each on 16 vCPUs (AMD EPYC, Intel Xeon).", "r²SCAN response to a field in VASP, 4 runs (97 to 104 atoms): 1,395 to 4,440 s each on 16 vCPUs (AMD EPYC, Intel Xeon).", "r²SCAN response to a field in VASP (again, by damped steps, as the Born charges had missed their sum rule), 2 runs (101 to 104 atoms): 2,124 to 7,135 s each on 16 vCPUs (AMD EPYC, Intel Xeon).", "r²SCAN+rVV10 force constants in VASP, 4 runs (97 to 104 atoms): 925 to 2,345 s each on 16 vCPUs (AMD EPYC, Intel Xeon).", "r²SCAN+rVV10 elastic constants in VASP, 6 runs (97 to 104 atoms): 1,489 to 9,621 s each on 16 vCPUs (AMD EPYC, Intel Xeon).", "HSE06 levels in VASP, 4 runs (97 to 104 atoms): 309 to 709 s each on 16 vCPUs (AMD EPYC).", "r²SCAN optical spectrum in VASP, 4 runs (97 to 104 atoms): 791 to 2,397 s each on 16 vCPUs (AMD EPYC, Intel Xeon)."]}